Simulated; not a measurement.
{"formula": "HgGa4As4Se", "space_group": "R3m", "property": "point defect", "of": {"defect": "Li on Hg's site"}, "method": {"name": "DD-RSH-CAM supercell at one k-point, with the atoms held where r²SCAN+rVV10 left them after a search in PBEsol, and corrected for its size", "program": "VASP 6.6.1, with our DFT code for the band gap and the permittivities, and pydefect 0.10.1 for the correction", "known_error": "Four deep acceptors' levels were 0.4 to 1.2 eV deeper than measured."}, "notes": ["Charges from +1 to −1 were calculated, in a supercell of 70 atoms whose images lie 10.7 Å apart. There, at one mean-value k-point, away from Γ, VASP relaxed nine defect structures with PBEsol, and then, with r²SCAN+rVV10, the best at each charge that the defect held. A relaxation stops, often at its first step in the second functional, once it is predicted to gain under 4 meV more in the first or 8 meV in the second, and that gain is counted. One that runs out of steps may have up to 50 meV left. The size correction (after Kumagai and Oba) uses a static permittivity of 14.7 to 15.8 by axis.", "Only the nearest neighbours are listed, so longer bonds may be left out.", "A shallow level's depth isn't the hybrid's own, since the model takes its mass and permittivity from the study in r²SCAN.", "The remaining notes are on the crystal's structure and ground state.", "Without spin–orbit coupling, a narrow gap in r²SCAN+rVV10 of a compound of Sb, Te, Hg or Tl can be too wide as well as too narrow.", "With spin–orbit coupling a gap in r²SCAN+rVV10 is usually too narrow, so it needn't be nearer the real one than the gap without."], "caution": "Some of these results are doubtful; see the notes after them.", "structure": {"cell": {"a": 4.026, "c": 50.365}, "sites": [["Hg", "3a", 0, 0, 0], ["Ga", "3a", 0, 0, 0.1949], ["Ga", "3a", 0, 0, 0.3992], ["Ga", "3a", 0, 0, 0.5925], ["Ga", "3a", 0, 0, 0.7971], ["As", "3a", 0, 0, 0.0503], ["As", "3a", 0, 0, 0.2436], ["As", "3a", 0, 0, 0.4479], ["As", "3a", 0, 0, 0.8457], ["Se", "3a", 0, 0, 0.6402]], "relaxed_in": "r²SCAN+rVV10", "starting_structure": "a calculated one, made by putting other elements into a structure from the Materials Project or the Crystallography Open Database and relaxing it with the learned potential PET-OMat"}, "values": {"host_band_gap_eV": 1.15, "stable_charges": [0, -1], "transition_levels": [{"charges": "0/-1", "above_valence_band_eV": 0.02, "below_conduction_band_eV": 1.13, "kind": "shallow acceptor"}]}, "ground_state": {"method": "r²SCAN+rVV10", "program": "our DFT code", "energy_above_hull_meV_per_atom": 17, "magnetic_order": "none"}, "notes_on_the_results": {"notes": ["VASP then ran DD-RSH-CAM on two of the defect's structures and on the perfect cell, with the atoms held. Those are the states that were stable in r²SCAN or might become so, and the hybrid hasn't tested any other charge. The valence-band top is the perfect cell's highest level, moved by r²SCAN's step from its k-point to the true top, and the gap of 1.2 eV is DD-RSH-CAM's by our DFT code. These values leave out spin–orbit coupling, which narrows the ground state's gap by 0.11 eV. DD-RSH-CAM's share of exact exchange falls from 100% at short range to 8% at long range, which is the inverse of the crystal's electronic permittivity, and is half way between at 0.4 Å.", "As the Fermi level rises through the gap, the defect's charge goes from 0 to −1. (0/−1) is shallow: no deeper state of its hole was found, and a hydrogen-like model with a calculated band mass of 0.42 free-electron masses binds it by roughly 0.024 eV. No positive state was found to be stable in the gap.", "Counting from the valence-band top, the study from r²SCAN+rVV10's energies, in HSE06's gap of 1.0 eV, has (0/−1) shallow, about 0.024 eV from the valence-band top by a hydrogen-like model.", "At a charge of −1, it has 3 Se at 2.44 Å and 1 As at 2.52 Å, where Hg had 1 As at 2.53 Å and 3 Se at 2.68 Å.", "In DD-RSH-CAM some of the charge is in a band at a charge of 0, so that state is left out.", "These further numbers aren't settled. A state at a charge of 0 isn't counted, since some of the charge is in a band. If it is counted, then by DD-RSH-CAM's own states, at 0 and −1, (0/−1) lies 0.07 eV above the valence-band top. The energy of so spread a hole depends on the cell. At its one k-point, the perfect crystal's highest filled level lies 0.18 eV below the valence-band top, and the hole gains up to 0.13 eV by exchange with itself."]}, "run_times": {"this_property": ["Our DFT code, r²SCAN DFPT permittivity and Born charges with their ground state (10 atoms, 196 k-points, further k-points of its own for the field's response): 2.5 min on 16 vCPUs (AMD EPYC).", "Our DFT code, RPA@r²SCAN dielectric matrix at one q-point with its ground state (10 atoms, 4 k-points, 983 empty bands, 150 eV screening cutoff): 21 s on 16 vCPUs (AMD EPYC).", "Our DFT code, DD-RSH-CAM single point (10 atoms, 100 k-points): 1.9 min on 16 vCPUs (AMD EPYC).", "Our DFT code, r²SCAN single point, 2 runs (10 atoms): 11 s (49 k-points) and 15 s (196 k-points) on 4 vCPUs (AMD EPYC).", "Our DFT code, r²SCAN single point with band energies (10 atoms, 121 k-points, bands at 88 k-points): 20 s on 16 vCPUs (AMD EPYC).", "Our DFT code, r²SCAN single point with band energies (10 atoms, 121 k-points, bands at 3 k-points): 15 s on 4 vCPUs (AMD EPYC).", "Our DFT code, HSE06 single point (10 atoms, 100 k-points): 1.9 min on 16 vCPUs (AMD EPYC).", "Our DFT code, r²SCAN single point with band energies (10 atoms, 100 k-points, bands at 4 k-points): 12 s on 4 vCPUs (AMD EPYC).", "Our DFT code, r²SCAN DFPT Γ-point phonons, permittivity and Born charges with their ground state (10 atoms, 196 k-points, further k-points of its own for the field's response): 3.1 min on 16 vCPUs (AMD EPYC).", "pydefect, finite-size charge corrections, 9 runs: 2 to 3 s each on 4 vCPUs (AMD EPYC), summing to 22 s.", "Its runs, timed or not, include those on the perfect crystal, and the semilocal search for the defect's structures."]}}